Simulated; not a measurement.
{"formula": "Sc2CoRu", "space_group": "P4/mmm", "property": "magnetic ground state among collinear orders", "method": {"name": "r²SCAN", "program": "dft", "known_error": "On metals of V to Ni other than oxides and halides in our tests, it told rightly whether a magnet has a net moment or is an antiferromagnet in 82 of 96, made strong magnets' net moments 14% too large on average, and gave moments to 13 of 22 that have no magnetic order. Its competing phases and elements may have used any of our builds. Put on one zero, their energies agreed within 0.13 meV per atom in nine of ten, but about one magnetic run in fifty ended in another state."}, "notes": ["The moments are spins alone, and a site's is that within a sphere whose radius is about 0.4 of its atom's shortest bond.", "r²SCAN puts the magnetic metals Cr, Fe and Co too low in energy beside many of their compounds, so one that has been made can seem unstable, most of all where that element is among its competing phases.", "Plain r²SCAN's moments in the antiferromagnetic metals that we tested were about right where the measured ones are large, but 1 to 2 μB too high where those are about 2 μB or less. Plain r²SCAN also gives moments, small or large, to many metals that have no magnetic order."], "caution": "Some of these results are doubtful; see the notes after them.", "values": {"magnetic_order": "antiferromagnetic", "kind_of_order_is_decided_in_this_method": true, "net_moment_μB_per_formula_unit": 0.0, "site_moments_μB": {"Sc": [0.19, -0.19], "Co": [1.25, -1.25]}, "list_of_orders": [{"order": "the ground state's order (spins opposed in none of the Co–Co pairs at 3.19 Å and all at 6.27 Å)", "energy_meV_per_magnetic_atom": -23}, {"order": "parallel spins", "energy_meV_per_magnetic_atom": 0}, {"order": "spins opposed in half of the Co–Co pairs at 3.19 Å and all at 6.27 Å", "energy_meV_per_magnetic_atom": 35}, {"order": "spins opposed in half of the Co–Co pairs at 3.19 Å and none at 6.27 Å", "energy_meV_per_magnetic_atom": 54}, {"order": "spins opposed in all of the Co–Co pairs at 3.19 Å and all at 6.27 Å", "energy_meV_per_magnetic_atom": 80}]}, "structure": {"cell": {"a": 3.192, "c": 6.274}, "sites": [["Sc", "2g", 0, 0, 0.2492], ["Co", "1c", 0.5, 0.5, 0], ["Ru", "1d", 0.5, 0.5, 0.5]], "relaxed_in": "r²SCAN", "starting_structure": "a calculated one from the Open Quantum Materials Database"}, "ground_state": {"method": "r²SCAN", "program": "dft", "energy_above_hull_meV_per_atom": 14}, "notes_on_the_results": {"notes": ["By their coarse meshes of k-points, the list's energies can be several meV off.", "Spins are parallel out to 4.51 Å, and opposed in all of the Co–Co pairs at 6.27 Å and in none at 6.38 Å. The spins form alternating (001) layers, 6.3 Å apart.", "This is the lowest state found from seven collinear starts. The list's distances and energies, per Co, are from rougher runs with fewer k-points, on the structure relaxed from parallel spins. With the two compared states relaxed and with the full k-points, this state lies 26 meV per Co below parallel spins. The list leaves out further states, from +105 up."]}}